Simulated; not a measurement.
{"series": "the step H in the N vacancy → the vacancy + H on a nearby anion, in a cell of charge +2, at the N vacancy of GaN in a stack of Al₂O₃ on GaN(0001), by its depth at interface 1, the Ga face, (0001), of GaN under Al₂O₃", "what_changes": "its depth, and with it the local bonds and strain, which differ from site to site", "about": "These values are gathered from the members' own records, and the series may have further members that aren't given here. A pair of members is compared in the methods that have both. The methods disagree on it if two put it in opposite orders, each by more than any stated margin, and it's otherwise too close to tell if one is within that margin. Signs are counted likewise. A percentage is null where the mean size is within the margin. Agreement between methods doesn't show that they're right.", "quantities": [{"quantity": "the barrier from the start, in eV", "methods_and_checks": ["Plane-wave PAW DFT, with waves that fade out about a cutoff of 510 eV and end at 561, the one k-point (¼, ¼, ¼) and 0.01 eV of Gaussian smearing. A learned potential proposed each route, and r²SCAN and HSE06 each relaxed its ends and its elastic band, unless a member's note says otherwise. The other hybrids are single points on HSE06's path, and the other functionals on r²SCAN's. Each member has its own lowest route, so the partner atoms can differ, as well as what the series changes. A route has a start and an end. Each is this route's own local minimum, with the reactants or the products side by side, and their lowest form can lie well under it. Against 10 measured activation energies of H₂'s reaction with dangling bonds and of the H's loss, with zero-point terms, HSE06 was 0.35 eV off on average (16% of their size). That missed our marks, but beat predicting no change between like cases. The others' mean misses were: HISS 0.36 eV (17%), r²SCAN 0.39 eV (18%). At the Si and Ge of a channel, its barriers counted from H₂ in the gas were on average 0.33 eV too low (21%), and its energies to free an H atom 0.48 eV too high (18%). Some of the measured barriers count from H₂ dissolved in the oxide, which could move that first error by 0.1 eV (6%) either way. Those are all in Si, SiGe, SiC or SiO₂, and no other material's, passivant's or step's energy was checked. On Al₂O₃ on GaN(0001): The disorder of so small a cell leaves a built-in field of about 0.9 V/nm in the film, in HSE06, which shifts its levels with depth. The Al₂O₃ has partly ordered, following the crystal, with its O in five planes, so it is no true glass, though its band edges are taken as the glass's."], "members": [{"member": "at a depth of 1.5 Å (N124, which was bonded to four Ga)", "note": "In HSE06 the path passes a well of at least 0.21 eV, so it is more than one step, and only one of its tops was climbed.", "HSE06": 1.17, "HISS": 1.3, "r²SCAN": 1.21}, {"member": "at a depth of 4.1 Å (N93, which was bonded to four Ga)", "note": "In r²SCAN another route's end, with the products placed otherwise, lies 0.54 eV under this one's, so the barrier from there is that much higher.", "HSE06": 2.32, "HISS": 2.6, "r²SCAN": 2.27}, {"member": "at a depth of 6.7 Å (N64, which was bonded to four Ga)", "note": "In r²SCAN another route's end, with the products placed otherwise, lies 0.39 eV under this one's, so the barrier from there is that much higher.", "HSE06": 2.29, "HISS": 2.57, "r²SCAN": 2.23}], "agreement": {"margin": 0.05, "all methods": {"on_each_member's_sign": {"agree": 3, "disagree": 0}, "on_each_pair's_order": {"agree": 2, "disagree": 0, "too_close_to_tell": 1}}, "HISS against HSE06": {"on_each_member's_sign": {"agree": 3, "disagree": 0}, "on_each_pair's_order": {"agree": 2, "disagree": 0, "too_close_to_tell": 1}, "mean_difference": 0.23, "mean_absolute_difference_as_percent_of_the_mean_size": 11.9, "mean_absolute_difference_in_changes_between_members_as_percent_of_their_mean_size": 13.0}, "r²SCAN against HSE06": {"on_each_member's_sign": {"agree": 3, "disagree": 0}, "on_each_pair's_order": {"agree": 2, "disagree": 0, "too_close_to_tell": 1}, "mean_difference": -0.0233, "mean_absolute_difference_as_percent_of_the_mean_size": 2.6, "mean_absolute_difference_in_changes_between_members_as_percent_of_their_mean_size": 8.7}}}, {"quantity": "the reverse barrier, in eV", "methods_and_checks": ["Plane-wave PAW DFT, with waves that fade out about a cutoff of 510 eV and end at 561, the one k-point (¼, ¼, ¼) and 0.01 eV of Gaussian smearing. A learned potential proposed each route, and r²SCAN and HSE06 each relaxed its ends and its elastic band, unless a member's note says otherwise. The other hybrids are single points on HSE06's path, and the other functionals on r²SCAN's. Each member has its own lowest route, so the partner atoms can differ, as well as what the series changes. A route has a start and an end. Each is this route's own local minimum, with the reactants or the products side by side, and their lowest form can lie well under it. Against 10 measured activation energies of H₂'s reaction with dangling bonds and of the H's loss, with zero-point terms, HSE06 was 0.35 eV off on average (16% of their size). That missed our marks, but beat predicting no change between like cases. The others' mean misses were: HISS 0.36 eV (17%), r²SCAN 0.39 eV (18%). At the Si and Ge of a channel, its barriers counted from H₂ in the gas were on average 0.33 eV too low (21%), and its energies to free an H atom 0.48 eV too high (18%). Some of the measured barriers count from H₂ dissolved in the oxide, which could move that first error by 0.1 eV (6%) either way. Those are all in Si, SiGe, SiC or SiO₂, and no other material's, passivant's or step's energy was checked. On Al₂O₃ on GaN(0001): The disorder of so small a cell leaves a built-in field of about 0.9 V/nm in the film, in HSE06, which shifts its levels with depth. The Al₂O₃ has partly ordered, following the crystal, with its O in five planes, so it is no true glass, though its band edges are taken as the glass's."], "members": [{"member": "at a depth of 1.5 Å (N124, which was bonded to four Ga)", "note": "In HSE06 the path passes a well of at least 0.21 eV, so it is more than one step, and only one of its tops was climbed.", "HSE06": 1.12, "HISS": 1.08, "r²SCAN": 1.06}, {"member": "at a depth of 4.1 Å (N93, which was bonded to four Ga)", "note": "In r²SCAN another route's end, with the products placed otherwise, lies 0.54 eV under this one's, so the barrier from there is that much higher.", "HSE06": 1.03, "HISS": 1.13, "r²SCAN": 0.92}, {"member": "at a depth of 6.7 Å (N64, which was bonded to four Ga)", "note": "In r²SCAN another route's end, with the products placed otherwise, lies 0.39 eV under this one's, so the barrier from there is that much higher.", "HSE06": 0.99, "HISS": 1.08, "r²SCAN": 0.88}], "agreement": {"margin": 0.05, "all methods": {"on_each_member's_sign": {"agree": 3, "disagree": 0}, "on_each_pair's_order": {"agree": 0, "disagree": 0, "too_close_to_tell": 3}}, "HISS against HSE06": {"on_each_member's_sign": {"agree": 3, "disagree": 0}, "on_each_pair's_order": {"agree": 0, "disagree": 0, "too_close_to_tell": 3}, "mean_difference": 0.05, "mean_absolute_difference_as_percent_of_the_mean_size": 7.3, "mean_absolute_difference_in_changes_between_members_as_percent_of_their_mean_size": 107.7}, "r²SCAN against HSE06": {"on_each_member's_sign": {"agree": 3, "disagree": 0}, "on_each_pair's_order": {"agree": 2, "disagree": 0, "too_close_to_tell": 1}, "mean_difference": -0.0933, "mean_absolute_difference_as_percent_of_the_mean_size": 8.9, "mean_absolute_difference_in_changes_between_members_as_percent_of_their_mean_size": 38.5}}}, {"quantity": "the reaction energy, in eV", "methods_and_checks": ["Plane-wave PAW DFT, with waves that fade out about a cutoff of 510 eV and end at 561, the one k-point (¼, ¼, ¼) and 0.01 eV of Gaussian smearing. A learned potential proposed each route, and r²SCAN and HSE06 each relaxed its ends and its elastic band, unless a member's note says otherwise. The other hybrids are single points on HSE06's path, and the other functionals on r²SCAN's. Each member has its own lowest route, so the partner atoms can differ, as well as what the series changes. A route has a start and an end. Each is this route's own local minimum, with the reactants or the products side by side, and their lowest form can lie well under it. Against 10 measured activation energies of H₂'s reaction with dangling bonds and of the H's loss, with zero-point terms, HSE06 was 0.35 eV off on average (16% of their size). That missed our marks, but beat predicting no change between like cases. The others' mean misses were: HISS 0.36 eV (17%), r²SCAN 0.39 eV (18%). At the Si and Ge of a channel, its barriers counted from H₂ in the gas were on average 0.33 eV too low (21%), and its energies to free an H atom 0.48 eV too high (18%). Some of the measured barriers count from H₂ dissolved in the oxide, which could move that first error by 0.1 eV (6%) either way. Those are all in Si, SiGe, SiC or SiO₂, and no other material's, passivant's or step's energy was checked. On Al₂O₃ on GaN(0001): The disorder of so small a cell leaves a built-in field of about 0.9 V/nm in the film, in HSE06, which shifts its levels with depth. The Al₂O₃ has partly ordered, following the crystal, with its O in five planes, so it is no true glass, though its band edges are taken as the glass's."], "members": [{"member": "at a depth of 1.5 Å (N124, which was bonded to four Ga)", "note": "In HSE06 the path passes a well of at least 0.21 eV, so it is more than one step, and only one of its tops was climbed.", "HSE06": 0.05, "HISS": 0.21, "r²SCAN": 0.15}, {"member": "at a depth of 4.1 Å (N93, which was bonded to four Ga)", "note": "In r²SCAN another route's end, with the products placed otherwise, lies 0.54 eV under this one's, so the barrier from there is that much higher.", "HSE06": 1.29, "HISS": 1.47, "r²SCAN": 1.35}, {"member": "at a depth of 6.7 Å (N64, which was bonded to four Ga)", "note": "In r²SCAN another route's end, with the products placed otherwise, lies 0.39 eV under this one's, so the barrier from there is that much higher.", "HSE06": 1.3, "HISS": 1.49, "r²SCAN": 1.35}], "agreement": {"margin": 0.05, "all methods": {"on_each_member's_sign": {"agree": 2, "disagree": 0, "too_close_to_tell": 1}, "on_each_pair's_order": {"agree": 2, "disagree": 0, "too_close_to_tell": 1}}, "HISS against HSE06": {"on_each_member's_sign": {"agree": 2, "disagree": 0, "too_close_to_tell": 1}, "on_each_pair's_order": {"agree": 2, "disagree": 0, "too_close_to_tell": 1}, "mean_difference": 0.177, "mean_absolute_difference_as_percent_of_the_mean_size": 20.1, "mean_absolute_difference_in_changes_between_members_as_percent_of_their_mean_size": 2.4}, "r²SCAN against HSE06": {"on_each_member's_sign": {"agree": 2, "disagree": 0, "too_close_to_tell": 1}, "on_each_pair's_order": {"agree": 2, "disagree": 0, "too_close_to_tell": 1}, "mean_difference": 0.07, "mean_absolute_difference_as_percent_of_the_mean_size": 8.0, "mean_absolute_difference_in_changes_between_members_as_percent_of_their_mean_size": 4.0}}}]}